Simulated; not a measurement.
{"formula": "Ag12Te6Se", "space_group": "R-3", "property": "electric field gradients and quadrupole couplings", "method": {"name": "r²SCAN", "program": "dft", "known_error": "In our tests on 74 crystals, 83 quadrupole couplings of various elements lay typically 10% from the measured ones, and within 25% four times in five, though small ones can be far off."}, "notes": ["The gradients are for atoms at rest. Vzz is the tensor's principal value of largest size. A site's number counts its element's sites in the structure's order.", "Spin–orbit coupling is left out, which can move the gradients at and beside Te. In our tests it moved some heavy elements' by next to nothing, and Bi's in Bi₂Se₃ by over half."], "caution": "Some of these results are doubtful; see the notes after them.", "values": {"sites": {"Ag1": {"Vzz_1e21_V_per_m2": 5.94, "asymmetry": 0.42, "Vzz_axis": "at 74° to its shortest bond (to Se)"}, "Ag2": {"Vzz_1e21_V_per_m2": 3.04, "asymmetry": 0.53, "Vzz_axis": "at right angles to c"}, "Te": {"Vzz_1e21_V_per_m2": 13.0, "asymmetry": 0.6}, "Se": {"Vzz_1e21_V_per_m2": -17.0, "asymmetry": 0.0}}}, "structure": {"cell": {"a": 11.915, "c": 10.96}, "sites": [["Ag", "18f", 0.0357, 0.2252, 0.0896], ["Ag", "18f", 0.0776, 0.2524, 0.4345], ["Te", "18f", 0.0651, 0.227, 0.6952], ["Se", "3a", 0, 0, 0]], "relaxed_in": "r²SCAN", "starting_structure": "a calculated one from the Alexandria database"}, "ground_state": {"method": "r²SCAN", "program": "dft", "energy_above_hull_meV_per_atom": 46, "magnetic_order": "none"}, "notes_on_the_results": {"notes": ["By Löwdin's projections, Ag1's d orbitals hold 9.89 electrons, and dxy + dx²−y² − (dxz + dyz)/2 − dz² is −0.03, with z along the axis of Vzz; Ag2's d orbitals hold 9.87 electrons, and dxy + dx²−y² − (dxz + dyz)/2 − dz² is −0.01, with z along the axis of Vzz. These counts move charge from anions to cations, so they compare only between sites with like neighbours, and to about 0.03 electron. A positive imbalance makes Vzz more positive, but uneven p orbitals, which aren't counted, often outweigh it.", "At Te and Se, a coarser mesh of k-points may change the gradient by up to a quarter, or by 0.04 × 10²¹ V/m² where it is small.", "The remaining notes are on the crystal's structure and ground state.", "Started from a learned potential's guess instead, DFT relaxes the crystal into another form, with space group R-3 and 23.60 Å³ per atom, which is 4 meV per atom lower."]}, "run_times": {"this_property": ["r²SCAN single point with electric field gradients, 2 runs (19 atoms): 32 s (250 k-points) and 49 s (8×8×8 k-mesh) on 16 vCPUs (Intel Xeon).", "r²SCAN single point (19 atoms, 250 k-points): 22 s on 16 vCPUs (AMD EPYC).", "Together these used 27 vCPU-minutes."]}}